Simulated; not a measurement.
{"formula": "Fe2(CO3)3", "space_group": "R3", "property": "effective masses", "method": {"name": "r²SCAN+U without spin–orbit coupling or phonons, as the bare bands' conductivity masses, averaged over each edge's carriers at 300 K", "program": "The DFT code and BoltzTraP2 26.3.1"}, "notes": ["A carrier's mass is the harmonic mean over directions.", "The distance to the next band is the least at one k-point, among the states within 0.1 eV of the edge.", "The moments are held in their order, which a real crystal may have lost at 300 K. Another order, even of nearly the same energy, can halve or double a heavy mass.", "Values are capped at 50 mₑ. A heavier mass is only rough, and the interpolation's noise can make it far too light.", "These masses can depend strongly on the U, and with the same U two codes differed by a quarter in one of our tests. Real carriers in such a crystal may hop as small polarons, which are left out.", "The remaining notes are on the crystal's structure and ground state.", "In our tests on oxides, the gap in r²SCAN with a U missed measured ones by 0.5 eV on average, and was about as often too wide as too narrow.", "r²SCAN+U can choose the wrong magnetic order, or give one to a crystal that really has none."], "caution": "Some of these results are doubtful; see the notes after them.", "structure": {"cell": {"a": 12.268, "c": 7.663}, "sites": [["Fe", "3a", 0, 0, 0], ["Fe", "9b", 0.0417, 0.4584, 0.8715], ["C", "9b", 0.005, 0.2003, 0.8493], ["C", "9b", 0.1812, 0.1304, 0.3294], ["O", "9b", 0.053, 0.3733, 0.4257], ["O", "9b", 0.0516, 0.8176, 0.3251], ["O", "9b", 0.0888, 0.5184, 0.6264], ["O", "9b", 0.1476, 0.0639, 0.8316], ["O", "9b", 0.1508, 0.0567, 0.1941], ["O", "9b", 0.2106, 0.0949, 0.4694]], "relaxed_in": "r²SCAN+U (U = 2.5 eV on Fe)", "starting_structure": "a calculated one from the Materials Project"}, "values": {"electron_mass_mₑ": "over 50", "electron_masses_by_direction_mₑ": {"in the ab plane": "over 50", "along c": "over 50"}, "electron_density_of_states_mass_mₑ": 21, "effective_density_of_conduction_states_at_300_K_per_cm3": 2.5e+21, "distance_to_the_next_conduction_band_of_its_spin_eV": 0.02, "hole_mass_mₑ": 36, "hole_masses_by_direction_mₑ": {"in the ab plane": "over 50", "along c": 22}, "hole_density_of_states_mass_mₑ": 19, "effective_density_of_valence_states_at_300_K_per_cm3": 2.1e+21, "distance_to_the_next_valence_band_of_its_spin_eV": 0.0}, "ground_state": {"method": "r²SCAN+U", "program": "dft", "energy_above_hull_meV_per_atom": 55, "magnetic_order": "antiferromagnetic"}, "notes_on_the_results": {"notes": ["Electrons: 100 mₑ in the ab plane and 110 along c, with a harmonic mean of 100. Their density-of-states mass, with all bands and valleys, is 21.3 mₑ. At the edge's own wavevector, the next band of its spin lies 0.06 eV higher. Among the states within 0.1 eV of the edge, that vertical distance falls to about 0.02 eV.", "Holes: 52 mₑ in the ab plane and 22.1 along c, with a harmonic mean of 35.9. Their density-of-states mass, with all bands and valleys, is 18.9 mₑ. At the edge's own wavevector, the next band of its spin lies 0.04 eV lower. Among the states within 0.1 eV of the edge, that vertical distance falls to zero.", "The magnetic cell is twice as large as the crystal's primitive cell. That folds the bands, so the next band can be the same one, brought from another wavevector."], "on_the_method": {"known_error": "We have no test on magnets or on bands as narrow as its electrons' and holes', whose masses depend strongly on the functional and the U, and whose real carriers often hop as small polarons."}}, "run_times": {"this_property": ["r²SCAN+U single point with band energies, 7 runs (56 atoms, 54 k-points, spin-polarised): from 52 s (bands at 19 k-points) to 5.0 min (bands at 160 k-points) on 16 vCPUs (AMD EPYC), summing to 22 min.", "BoltzTraP2, band interpolation and Boltzmann transport (56 atoms, 42 bands, 35 irreducible k-points): 9 s on 4 vCPUs (AMD EPYC).", "Together these used 5.9 vCPU-hours."]}}